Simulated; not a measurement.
{"formula": "PbSe", "space_group": "Fm-3m", "property": "band gap's change with temperature", "method": {"name": "the non-adiabatic theory of Allen, Heine and Cardona, with r²SCAN's electrons and harmonic phonons from displaced atoms in a supercell, and a learned potential's thermal expansion", "program": "VASP 6.6.1, with our DFT code for the Born charges, the electronic permittivity and the expansion's effect on the gap; UPET 0.3.1 for the learned potentials; phonopy 4.13.0 to test the phonons; and our own scripts for the force constants, the longest polar waves, Fröhlich's estimate and the expansion", "known_error": "In our tests on tetrahedral group IV, III–V and II–VI semiconductors, 12 slopes near 300 K were typically 12% off measurement, mostly too gentle, and 15 zero-point shifts 40% off (most against the values in Miglio et al., arXiv:2011.12765), mostly too large in size, but other crystals may err far more: in LiH the method missed nearly all of the gap's measured fall from 0 to 300 K."}, "notes": ["The thermal expansion is by the quasi-harmonic approximation to first order, in the learned potential PET-OMAD, on a structure that the potential relaxed and DFT didn't. Its strains are put on the cell that is given, and DFT gives their effect on the gap.", "Such potentials' expansions are typically 10 to 20% off measurement, and sometimes far more.", "The phonons were calculated in one supercell, of 54 atoms and with one wave vector for its electrons, and interpolated to a mesh of 28×28×28, with a correction for longer polar waves.", "With Pb, spin–orbit coupling can change an edge and its shift.", "Each shift, and each change of the cell, is from the static crystal, whose atoms are at rest. A band edge's shift is positive upward in energy. The edges' wave vectors are the ground state's, and a real or warm crystal may order its valleys otherwise. Excitons, spin–orbit coupling and the phonons' anharmonicity are left out.", "The vibrations are calculated without rVV10, in the cell that was relaxed with it.", "The real gap of some compounds of divalent Pb widens with warming. If this is such a crystal, even the slope's sign may be wrong. After our tests, and with our DFT code, this method gave PbTe +0.03 meV/K in all and −0.08 at a fixed lattice, against a measured +0.3 to +0.5 (quoted in arXiv:1809.02643).", "Fröhlich's binding, αħω, is what the field of the polar phonons alone would give a carrier at its band edge, and is only for comparison. Its mass is the square of the mean of √m over directions and over the edge's bands, a polar phonon's energy from the edge.", "The remaining notes are on the crystal's structure and ground state.", "Without spin–orbit coupling, the gap in r²SCAN+rVV10 of a compound of Pb, Bi or Po can be far wider than the real one, as it is in PbTe and Bi₂Te₃.", "With spin–orbit coupling a gap in r²SCAN+rVV10 is usually too narrow, so it needn't be nearer the real one than the gap without."], "caution": "Some of these results are doubtful; see the notes after them.", "values": {"slope_at_300_K_meV_per_K": null, "zero_point_shift_meV": null, "shift_at_300_K_meV": null}, "structure": {"cell": {"a": 6.14}, "sites": [["Pb", "4a", 0, 0, 0], ["Se", "4b", 0.5, 0.5, 0.5]], "relaxed_in": "r²SCAN+rVV10", "starting_structure": "a measured one from the Crystallography Open Database"}, "measured": ["The measured band gap is 0.145 eV, at 4.2 K, by magneto-optical Landau-level spectroscopy, on a film, taken here to be of the form with space group Fm-3m (Krizman et al., arXiv:1810.10490, 2018).", "The measured slope of the gap with temperature is 0.45 meV/K, from a linear fit shared with its tin alloys, from 77 to 300 K, by optical transmission, on a single-crystal film (Strauss, Physical Review, 1967).", "A measured gap includes the effects of vibrations and of spin–orbit coupling, which usually narrow it, and an optical one is lower again by the exciton's binding. Where the gap is indirect, a value that isn't said to be direct or indirect may be the lowest direct gap."], "ground_state": {"method": "r²SCAN+rVV10", "program": "our DFT code", "energy_above_hull_meV_per_atom": 0, "band_gap_eV": 0.57, "band_gap_with_spin_orbit_eV": 0.0, "magnetic_order": "none"}, "notes_on_the_results": {"notes": ["No value is given.", "In r²SCAN a phonon branch is imaginary or nearly so between the wave vectors that were calculated.", "Either the crystal is close to a distortion or the interpolation fails, and harmonic averages can't be trusted.", "The run's numbers follow all the same, and may be far off.", "At a fixed lattice, zero-point motion moves the valence edge (at L) by +7 meV and the conduction edge (at L) by −12, and so the gap by −19.", "At 300 K these are −18, −26 and −8 meV.", "For comparison, the long-range field of polar phonons alone would bind a hole by 9 meV (α = 0.52, with ⟨√m⟩² = 0.13 electron masses), and an electron by 10 meV (α = 0.55, with ⟨√m⟩² = 0.15 electron masses).", "That is Fröhlich's αħω, with ε∞ = 17.6, ε₀ = 195.9 and a mean polar phonon of 18 meV.", "The phonons' mean energy is 10 meV.", "The atoms' root mean square displacements along one axis at 0 and 300 K are, in pm: Se 4.8 and 12.7; Pb 4.1 and 14.6.", "The expansion changes the volume by +0.39% at 0 K and +2.15% at 300 K.", "That would move the gap by +13 meV at 0 K and +70 meV at 300 K, with a slope of +0.213 meV/K.", "A check by a second learned potential gave no usable result.", "In all, the gap lies −6 meV from the static crystal's at 0 K, and +63 meV at 300 K.", "Near 300 K it changes by +0.247 meV/K: +0.035 by vibrations and +0.213 by expansion.", "With the static gap of 0.57 eV in r²SCAN+rVV10, that leaves 0.63 eV at 300 K.", "None of these shifts is settled.", "Halving that mesh moves the shifts at 0 and 300 K by 14 and 5 meV, and the slope by 0.04 meV/K.", "Some phonons come out imaginary or next to zero from the interpolation, and the imaginary ones are left out.", "In VASP's runs for the vibrations, the gap between the wave vectors of the ground state's edges is 0.61 eV before any shift.", "The remaining notes are on the crystal's structure and ground state.", "An estimate puts this formula's other structure higher. It rests on a stored DFT result in our DFT code's r²SCAN+rVV10."]}, "run_times": {"this_property": ["Our DFT code, r²SCAN single point (2 atoms, 9×9×9 k-mesh): 2 s on 4 vCPUs (Intel Xeon).", "Our DFT code, r²SCAN DFPT permittivity and Born charges with their ground state (2 atoms, 9×9×9 k-mesh, 12×12×12 k-mesh for the field's response in a reduced basis): 42 s on 4 vCPUs (Intel Xeon).", "The learned potential PET-OMAD, relaxation, and quasi-harmonic phonons in supercells (2-atom unit cell): 22 s on 4 vCPUs (AMD EPYC).", "Our DFT code, r²SCAN+rVV10 single point, 4 runs (2 atoms, 9×9×9 k-mesh): 2 s each on 4 vCPUs (Intel Xeon), summing to 8 s.", "Our DFT code, r²SCAN+rVV10 single point with band energies, 4 runs (2 atoms, 7×7×7 k-mesh, bands at 33 k-points): 2 s each on 4 vCPUs (Intel Xeon), summing to 8 s.", "The learned potential PET-MAD, relaxation, and quasi-harmonic phonons in supercells (2-atom unit cell): 27 s on 4 vCPUs (AMD EPYC)."]}}